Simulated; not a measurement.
{"formula": "Y2CoPd", "space_group": "P4/mmm", "property": "Bader charges", "method": {"name": "r²SCAN, with Bader's analysis of the density", "program": "our DFT code", "known_error": "In our tests on over 100 crystals, our DFT code's and VASP's mean charges of an element differed by 0.01 e in the median, and by about 0.3 e at most, in perchlorates, where our DFT code's match a calculation with all the electrons."}, "notes": ["A Bader charge is not an oxidation state: in a salt it's usually smaller, and in an alloy it also counts how the atoms share the space.", "Our own script averages the atoms' charges, and gives any maximum of the density on a bond between two like atoms of a non-metal or metalloid to those atoms.", "Electrons between the atoms, as in an electride, count as an atom's unless the density has a maximum there.", "The remaining notes are on the crystal's structure and ground state.", "r²SCAN puts the magnetic metals Cr, Fe and Co too low in energy beside many of their compounds, so one that has been made can seem unstable, most of all where that element is among its competing phases.", "r²SCAN can give a metal moments that are too large, or that the real one lacks, and can choose the wrong order."], "values": {"mean_charges_e": {"Y": 1.54, "Co": -1.47, "Pd": -1.61}, "mean_basin_volumes_Å3": {"Y": 15.7, "Co": 23.6, "Pd": 26.9}}, "structure": {"cell": {"a": 3.456, "c": 6.86}, "sites": [["Y", "2g", 0, 0, 0.2416], ["Co", "1c", 0.5, 0.5, 0], ["Pd", "1d", 0.5, 0.5, 0.5]], "relaxed_in": "r²SCAN", "starting_structure": "a calculated one from the Alexandria database"}, "ground_state": {"method": "r²SCAN", "program": "our DFT code", "energy_above_hull_meV_per_atom": 5, "magnetic_order": "ferromagnetic"}, "run_times": {"this_property": ["Our DFT code, r²SCAN single point with Bader charges (4 atoms, 3,136 k-points, spin-polarised): 2.1 min on 4 vCPUs (AMD EPYC)."]}}